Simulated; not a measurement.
{"formula": "MnAl2Te4", "space_group": "I-4", "property": "orbital make-up of the electronic states", "method": {"name": "r²SCAN+rVV10, with Löwdin's projections of the states", "program": "our DFT code", "known_error": "In our tests on 61 crystals, our DFT code and VASP agreed within 0.05 eV on a centre and 1 point on a share nine times in ten, but another choice of orbitals often changes a share by 10 to 60% of itself, and typically moves a centre by 0.1 eV, or by 0.3 for an early metal's d and 0.7 for a metal's p."}, "notes": ["Our DFT code projects the states on free atoms' orbitals, made orthogonal by Löwdin's method, and our own script averages over energy, so counts and shares are approximate.", "A shell's centre is the mean energy of the middle 80% of its filled states, over all its element's atoms, and its marks are the means around their 10% and 90% points. Its count includes its share of the bonds, so a formally empty shell has one too.", "Energies are from the valence-band top, and states are counted down to −12 eV, or −17 for Al 3p, Te 5s and Te 5p. A shell may have gaps between its marks, so its centre is a mean and needn't be a level. Weight in a distant band can pull a mark far out, and the centre too.", "The shares of the highest filled and the lowest empty state are means over any states that are degenerate with them. Those within 0.3 eV can differ, since a flatter band nearby can outweigh that state.", "The rest of the states lies in shells that aren't named, such as most elements' outer s, or in no orbital, as between the atoms. Most metals' empty p shells aren't projected on, so their neighbours' counts and shares take in part of that weight.", "These states are calculated without spin–orbit coupling, which would split Te 5p.", "The remaining notes are on the crystal's structure and ground state.", "Without a U, the gap in r²SCAN+rVV10 of a compound with moments on an open d shell can be several times too narrow.", "With spin–orbit coupling a gap in r²SCAN+rVV10 is usually too narrow, so it needn't be nearer the real one than the gap without.", "r²SCAN+rVV10 can choose the wrong magnetic order, or give one to a crystal that really has none."], "structure": {"cell": {"a": 6.11, "c": 11.792}, "sites": [["Mn", "2a", 0, 0, 0], ["Al", "2b", 0, 0, 0.5], ["Al", "2c", 0, 0.5, 0.25], ["Te", "8g", 0.2322, 0.2529, 0.6342]], "relaxed_in": "r²SCAN+rVV10", "starting_structure": "a calculated one from the Alexandria database"}, "values": {"filled_shells": {"Mn 3d": {"electrons_per_atom": 5.3, "centre_eV": -3.01, "lower_mark_eV": -3.7, "upper_mark_eV": -1.2}, "Al 3p": {"electrons_per_atom": 1.8, "centre_eV": null, "lower_mark_eV": null, "upper_mark_eV": -1.4}, "Te 5s": {"electrons_per_atom": 1.7, "centre_eV": -10.81, "lower_mark_eV": -11.5, "upper_mark_eV": -7.1}, "Te 5p": {"electrons_per_atom": 4.5, "centre_eV": -2.17, "lower_mark_eV": -4.6, "upper_mark_eV": -0.5}}, "shares_within_0.3_eV_of_the_valence_band_top_percent": {"Te 5p": 84, "Mn 3d": 9, "Al 3p": 3, "Te 5s": 1, "the rest": 3}, "shares_within_0.3_eV_of_the_conduction_band_bottom_percent": {"Mn 3d": 59, "Al 3p": 10, "Te 5p": 10, "Te 5s": 2, "the rest": 20}, "shares_of_the_highest_filled_state_percent": {"Te 5p": 85, "Mn 3d": 7, "Al 3p": 4, "Te 5s": 1, "the rest": 3}, "shares_of_the_lowest_empty_state_percent": {"Mn 3d": 49, "Te 5p": 16, "Al 3p": 3, "the rest": 32}}, "ground_state": {"method": "r²SCAN+rVV10", "program": "our DFT code", "energy_above_hull_meV_per_atom": 0, "magnetic_order": "antiferromagnetic"}, "notes_on_the_results": {"notes": ["Part of Al 3p lies far down, among the s bands, which pull its lower mark down to −10.9 eV, and can pull its centre too, which comes out at −4.65 eV, so neither is given as a value."]}, "run_times": {"this_property": ["Our DFT code, r²SCAN+rVV10 single point with density of states (14 atoms, 60 k-points, 450-point k-mesh for the density of states, spin-polarised): 2.6 min on 16 vCPUs (AMD EPYC)."]}}